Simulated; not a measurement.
{"formula": "Cu2Hg0.75Mn0.25SiSe4", "space_group": "Pmn2_1", "property": "random alloy", "of": {"alloy": "Cu2Hg1-xMnxSiSe4", "x": 0.25}, "method": {"name": "r²SCAN on a special quasirandom cell of 128 atoms, at 0 K and without the entropy of mixing; the gap is HSE06's without spin–orbit coupling, from that cell's highest filled level to its lowest empty one", "program": "The DFT code, and icet 4.0 for the arrangement", "known_error": "We have no test on such alloys, and in our tests on seven alloys with a gap and no moments, whose interaction parameters were between 0 and 0.25 eV, those lay 0.03 eV from measured or fitted values on average, usually above."}, "notes": ["In our tests two codes' mixing energies differed by up to 1.3 meV per atom, which here would be 0.06 eV in the interaction parameter.", "Without a U, r²SCAN's gap in a compound with moments on an open d shell can be several times too narrow, or missing.", "r²SCAN can choose the wrong magnetic order for an end member, or give one to a crystal that really has none.", "Spin–orbit coupling is left out, which may narrow the gap.", "The cell holds only 4 Mn atoms, so it is a rough stand-in for a random alloy.", "The distances are means over each shared site's 4 nearest atoms."], "structure": {"cell": {"a": 8, "b": 6.795, "c": 6.568}, "sites": [["Cu", "4b", 0.2517, 0.1745, 0], [{"Hg": 0.75, "Mn": 0.25}, "2a", 0, 0.6506, -0.0013], ["Si", "2a", 0, 0.3225, 0.4929], ["Se", "2a", 0, 0.2935, 0.8428], ["Se", "2a", 0, 0.6492, 0.4003], ["Se", "4b", 0.2286, 0.1584, 0.3651]], "relaxed_in": "r²SCAN", "starting_structure": "one between the relaxed Cu2HgSiSe4 and Cu2MnSiSe4, both begun in the structure of Cu2HgSiSe4, which is a calculated one from the Materials Project"}, "values": {"band_gap_eV": null, "mixing_energy_meV_per_atom": 0.9, "interaction_parameter_eV_per_shared_site": 0.039, "formation_energy_eV_per_atom": -0.392, "net_spin_moment_μB_per_atom": 0.0, "mean_sizes_of_spin_moments_in_atomic_spheres_μB": {"Mn": 4.29}, "density_g_per_cm3": 5.91, "volume_Å3_per_atom": 22.31, "volume_above_vegards_law_percent": 0.0, "mean_nearest_neighbour_distances_Å": {"Hg–Se": 2.69, "Mn–Se": 2.57}}, "ground_state": {"method": "r²SCAN", "program": "dft", "energy_above_hull_meV_per_atom": 1}, "notes_on_the_results": {"notes": ["Its gap in HSE06 has no value. The magnetic cell is over our size limit for HSE06, of about 1370 valence electrons.", "The cell's spins were started in the antiferromagnetic order that was found for Cu2MnSiSe4. No other start was tried, so a lower state may exist, and a real alloy's spins may be disordered. The mixing energy is taken from each end member's own lowest state, which for Cu2HgSiSe4 has no moments.", "The structure is the supercell's average, in Cu2HgSiSe4's symmetry, and the atoms lie up to 0.13 Å from its sites. A learned potential took the relaxation's first steps, and DFT finished it.", "The formation energy is relative to fcc Cu, solid Hg, antiferromagnetic δ-Mn (lower in r²SCAN than its usual form), diamond Si and trigonal Se.", "The MnSe on the hull lies 40 meV per atom below its usual form, which is in space group Fm-3m (COD 1541251).", "The SiSe₂ on the hull lies 9 meV per atom below a measured form, which is in space group Ibam (COD 2107125)."]}, "run_times": {"this_property": ["r²SCAN single point, 6 runs (16 atoms): from 11 s (36 k-points, light settings) to 33 s (120 k-points) on 4 vCPUs (AMD EPYC), summing to 2.1 min.", "r²SCAN relaxation (16 atoms, 54 k-points, 5 steps): 11 s on 16 vCPUs (AMD EPYC).", "r²SCAN single point with band energies (16 atoms, 72 k-points, bands at 93 k-points): 20 s on 16 vCPUs (AMD EPYC).", "r²SCAN single point with band energies (16 atoms, 72 k-points, bands at 4 k-points): 22 s on 4 vCPUs (AMD EPYC).", "r²SCAN+SOC single point with band energies, 2 runs (16 atoms, 36 k-points): 23 s (with a search for the band edges over many further k-points) and 37 s (bands at 13 k-points) on 16 vCPUs (AMD EPYC).", "The learned potential PET-OMat, first guess at the structure, which DFT may not use (16 atoms): 12 s on 4 vCPUs (Intel Xeon).", "r²SCAN single point, 9 runs (spin-polarised): from 32 s (16 atoms, 24 k-points, light settings) to 66 s (32 atoms, 12 k-points, light settings) on 4 vCPUs (Intel Xeon), summing to 6.6 min.", "r²SCAN single point, 9 runs (spin-polarised): from 23 s (32 atoms, 12 k-points, light settings) to 16 min (128 atoms, 18 k-points) on 16 vCPUs (Intel Xeon), summing to 22 min.", "r²SCAN relaxation, 3 runs (spin-polarised): from 43 s (16 atoms, 36 k-points, 5 steps) to 18 min (128 atoms, 12 k-points, 4 steps) on 16 vCPUs (Intel Xeon), summing to 20 min.", "r²SCAN single point with band energies, 5 runs (spin-polarised): from 1.7 min (32 atoms, 54 k-points, bands at 5 k-points) to 53 min (128 atoms, 18 k-points, bands at 52 k-points) on 16 vCPUs (Intel Xeon), summing to 1.7 h.", "The learned potential PET-OMat, relaxations of the shaken end members, with the choice of their supercell (128 atoms): 50 s on 4 vCPUs (AMD EPYC).", "icet and the learned potential PET-OMat, search for a special quasirandom structure, and its relaxation to start DFT from (128 atoms): 37 s on 4 vCPUs (AMD EPYC).", "Together these used 39 vCPU-hours.", "Of these, the runs added for a random alloy's supercell (methods run: r²SCAN, a learned potential) used 39 vCPU-hours.", "A calculation may also rest on runs that weren't added for it.", "Its runs, timed or not, include those on its pure end members."]}}